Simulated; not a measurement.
{"formula": "BaCuSi3", "space_group": "I4mm", "property": "orbital make-up of the electronic states", "method": {"name": "r²SCAN, with Löwdin's projections of the states", "program": "our DFT code", "known_error": "In our tests on 61 crystals, our DFT code and VASP agreed within 0.05 eV on a centre and 1 point on a share nine times in ten, but another choice of orbitals often changes a share by 10 to 60% of itself, and typically moves a centre by 0.1 eV, or by 0.3 for an early metal's d and 0.7 for a metal's p."}, "notes": ["Our DFT code projects the states on free atoms' orbitals, made orthogonal by Löwdin's method, and our own script averages over energy, so counts and shares are approximate.", "A shell's centre is the mean energy of the middle 80% of its filled states, over all its element's atoms, and its marks are the means around their 10% and 90% points. Its count includes its share of the bonds, so a formally empty shell has one too.", "Energies are from the Fermi level, and states are counted down to −12 eV, or −17 for Ba 5p and Si 3p. A shell may have gaps between its marks, so its centre is a mean and needn't be a level. Weight in a distant band can pull a mark far out, and the centre too.", "Densities of states are of both spins, and are converged to about 5%, except beside narrow peaks and in dips. Those at the Fermi level are averaged over about 0.1 eV, so beside a steep edge they take in its tail.", "The rest of the states lies in shells that aren't named, such as most elements' outer s, or in no orbital, as between the atoms. Most metals' empty p shells aren't projected on, so their neighbours' counts and shares take in part of that weight.", "The empty d shell of Ba is projected on for the shares, and not for the counts.", "The d shell of Ba is wide enough to take in part of the neighbours' states, so its weight at the Fermi level can be too high.", "These states are calculated without spin–orbit coupling, which would split Ba 5p."], "values": {"filled_shells": {"Ba 5p": {"electrons_per_atom": 5.9, "centre_eV": -13.44, "lower_mark_eV": -13.8, "upper_mark_eV": -11.0}, "Cu 3d": {"electrons_per_atom": 9.7, "centre_eV": -3.74, "lower_mark_eV": -4.5, "upper_mark_eV": -2.8}, "Si 3p": {"electrons_per_atom": 3.1, "centre_eV": -3.6, "lower_mark_eV": -9.1, "upper_mark_eV": -0.9}}, "states_at_the_fermi_level_per_eV_per_atom": 0.19, "mean_states_per_eV_per_atom_in_ranges_from_the_fermi_level": {"−1.5 to 0 eV": 0.34, "−0.3 to 0 eV": 0.22, "0 to 0.3 eV": 0.17, "0 to 1.5 eV": 0.29}, "shares_at_the_fermi_level_percent": {"Si 3p": 63, "Ba 5d": 11, "Cu 3d": 5, "the rest": 21}, "states_at_the_fermi_level_per_eV_per_atom_of_its_element": {"Ba 5d": 0.11, "Cu 3d": 0.05, "Si 3p": 0.2}}, "structure": {"cell": {"a": 4.365, "c": 10.152}, "sites": [["Ba", "2a", 0, 0, 0], ["Cu", "2a", 0, 0, 0.3577], ["Si", "2a", 0, 0, 0.6201], ["Si", "4b", 0, 0.5, 0.2495]], "relaxed_in": "r²SCAN", "starting_structure": "a calculated one from the Alexandria database"}, "ground_state": {"method": "r²SCAN", "program": "our DFT code", "energy_above_hull_meV_per_atom": 75, "magnetic_order": "none"}, "notes_on_the_results": {"notes": ["Within 1.5 eV of the Fermi level the density of states, per eV and atom and averaged over about 0.1 eV, is highest (0.59) at the lower end of that range. Within 1.5 eV of the Fermi level it is lowest (0.15) at +0.35 eV."]}, "run_times": {"this_property": ["Our DFT code, r²SCAN single point with density of states, 2 runs (5 atoms, 9×9×9 k-mesh, 16×16×16 k-mesh for the density of states): 32 to 40 s each on 4 vCPUs.", "Of these, the runs added for the analysis of the shells (methods run: r²SCAN) used 2.7 vCPU-minutes.", "Of these, the runs added for the analysis of the Fermi level (methods run: r²SCAN) used 2.1 vCPU-minutes.", "A calculation may also rest on runs that weren't added for it."]}}